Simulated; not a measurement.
{"formula": "SrSi2", "space_group": "I4_1/amd", "property": "relaxed structure and formation energy", "method": {"name": "r²SCAN", "program": "dft", "known_error": "On alloys and other crystals with few anions or none in our tests, it missed measured formation enthalpies by 0.05 eV per atom and volumes by 1.5% on average. Its competing phases and elements may have used one too. Put on one zero, their energies agreed within 0.13 meV per atom in nine of ten, but about one magnetic run in fifty ended in another state."}, "notes": ["A learned potential took the relaxation's first steps, and DFT finished it. No distortion of lower symmetry was looked for, except any that an order of spins or orbitals brings, so the crystal may be unstable against one.", "The hull is built from a list of measured and predicted phases of these elements, in the same method. Most of those were relaxed by a learned potential and then loosely by DFT, which in a few left the potential's cell as it was.", "The states at the Fermi level are averaged over about 0.1 eV.", "The measured crystal that matches it was made under high pressure, and may be only metastable at normal pressure.", "The formation energy is relative to fcc Sr (ferromagnetic in r²SCAN, unlike the real metal; the moments lower it by about 8 meV per atom) and diamond Si.", "A real form can lie above another if it is made at high pressure or temperature. DFT can also misrank two forms, as r²SCAN puts rutile above anatase, and hcp Co above bcc."], "values": {"formation_energy_eV_per_atom": -0.413, "energy_above_hull_meV_per_atom": 11, "cohesive_energy_eV_per_atom": 4.12, "band_gap_eV": 0.0, "states_at_fermi_level_per_eV_per_atom": 0.28, "unenhanced_sommerfeld_coefficient_mJ_per_K2_per_mol_of_atoms": 0.66, "density_g_per_cm3": 3.5, "volume_Å3_per_atom": 22.77, "magnetic_order": "none", "dimensions_of_bonding": 3, "is_polar": false, "nearest_neighbours_Å": {"Si–Si": 2.32, "Sr–Si": 3.2}, "neighbours": {"Sr": "12 Si (4 at 3.20 and 8 at 3.35 Å)", "Si": "3 Si (1 at 2.32 and 2 at 2.50 Å) and 6 Sr (2 at 3.20 and 4 at 3.35 Å)"}, "lowest_mixture_of_other_formulas": [{"formula": "Sr3Si5", "space_group": "P-62m", "share_of_atoms": 0.889, "formation_energy_eV_per_atom": -0.443, "structure_is_by_analogy": true}, {"formula": "Si", "share_of_atoms": 0.111}], "energy_above_that_mixture_meV_per_atom": -20}, "measured": ["Measured at an unlisted temperature: a = 4.438 Å and c = 13.830 Å (Evers et al., Journal of Solid State Chemistry 20, 173, 1977; COD 1527358). That crystal was made under high pressure. The relaxed volume is 0.3% larger. In the measured cell, the relaxed fractional coordinates put every atom within 0.03 Å of its measured place.", "The measured superconducting critical temperature is 3.1 K (quoted by Pyon et al., arXiv:1201.1070, 2012).", "Measured on SrSi2 (SrSi2 type, P4332): band gap 0.04 eV (thermal gap from carrier density at 180-300 K, Hall carrier density).", "Measured on SrSi2 (P4132): band gap 0.04 eV (infrared optical conductivity).", "Measured: density 3.51 g/cm³ (α-ThSi2 type, high-pressure high-temperature synthesised form, X-ray diffraction).", "Measured: formation enthalpy -120.9 kJ/mol (298 K, Knudsen effusion mass spectrometry and weight loss).", "Measured: formation enthalpy -120.9 kJ/mol, or -0.4177 eV/atom (298 K, Knudsen effusion mass spectrometry and weight loss).", "Measured: volume 22.63 Å³/atom (diffraction)."], "structure": {"origin_choice": 2, "cell": {"a": 4.446, "c": 13.826}, "sites": [["Sr", "4a", 0, 0.75, 0.125], ["Si", "8e", 0, 0.25, 0.291]], "relaxed_in": "r²SCAN", "before_relaxation": {"source": "a measured one from the Crystallography Open Database", "space_group": "I4_1/amd", "origin_choice": 2, "cell": {"a": 4.438, "c": 13.83}, "sites": [["Sr", "4a", 0, 0.75, 0.125], ["Si", "8e", 0, 0.25, 0.289]]}}, "notes_on_the_results": {"notes": ["The crystal lies 11 meV per atom above another structure of this formula, a measured one (COD 1542132) in space group P4_132. That structure has a formation energy of −0.424 eV per atom and 23.3 Å³ per atom, and is listed with 12 atoms in its primitive cell. On its own mesh of k-points, that structure's gap is 0.1 eV in r²SCAN (a full calculation, which looks between those k-points, may find it up to 1 eV narrower, or closed).", "The relaxed crystal is itself among the listed phases, one from the Materials Project, and the Materials Project or the COD lists a sample in its space group.", "No moments survive from a start with parallel spins.", "Its electrons could fill whole bands, but these overlap the next by at least 0.84 eV."]}, "run_times": {"relaxation_and_ground_state": ["The learned potential PET-MAD, first guess at the structure, which DFT may not use (6 atoms): 13 s on 4 vCPUs (AMD EPYC).", "r²SCAN single point, 4 runs (6 atoms): from 4 s (243 k-points, light settings) to 9 s (800 k-points) on 4 vCPUs (AMD EPYC), summing to 27 s.", "r²SCAN relaxation (6 atoms, 288 k-points, 5 steps): 10 s on 4 vCPUs (AMD EPYC).", "r²SCAN relaxation (6 atoms, 800 k-points, 5 steps): 7 s on 16 vCPUs (AMD EPYC).", "r²SCAN single point with band energies (6 atoms, 400 k-points, bands at 172 k-points): 17 s on 4 vCPUs (AMD EPYC).", "Together these used 6.3 vCPU-minutes."]}}